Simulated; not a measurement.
{"material": "amorphous SiO₂/largely crystalline HfO₂ with an oxide layer of 75% Rb and 25% Ta", "family": "dipole layers between amorphous silica and largely crystalline hafnia", "design": {"dopant": "Ta", "codopant": "Rb", "share": 75}, "added_cations_1e14_per_cm2": {"Rb": 5.44, "Ta": 1.81}, "method": "Learned potentials made this structure. NEP89 quenched the two films, and PET-MAD relaxed them, and then, with every mass set to 25 u, melted the middle of the stack at 5000 K, held it at 3200 K for 4.5 ps, cooled it to 1400 K in 9 ps and then to 100 K, and relaxed it. r²SCAN at 500 eV (PAW, Γ point, dipole correction) then relaxed it for up to 12 steps, towards 0.12 eV/Å. Atoms tagged 0 stayed where the potentials put them, and those tagged 2 moved as one body. The undoped stacks' and crystalline oxides' values were calculated beforehand in the DFT code, with the same PAW files. A threshold shift is the vacuum step of a blank, which is the same stack with a layer of HfO₂, less this stack's.", "check_against_measurements": "This method missed its check: for six elements, differences between mean shifts were 0.32 V off, where 0.25 was allowed and predicting no change gives 0.44. That supports a large change's direction, and not its size. The other quantities are unchecked. No measured shift was compared for Rb.", "limits": "There is no silicon channel, gate metal or fixed charge, and the layer was put at the interface by hand. The potentials have no explicit long-range electrostatics. PET-MAD's energies favour large dipoles more than r²SCAN's do, so it probably exaggerates differences between layers. The slab's free faces can set its gap. The melt's height is fixed by an assumed volume for each oxide, which the added thickness mostly repeats.", "note": "This is one small glass. Its step scatters from glass to glass by 0.6 to 1.2 V, depending on the layer, so only the mean of many is a prediction. A state's shares are as the DFT code divides it among the atoms, and another division would give other shares.", "zero_of_the_shifts": "The blank only adds HfO₂ to HfO₂, which should shift nothing, yet its vacuum step lies 0.26 ± 0.05 V from that of the stack with no layer, for an unknown cause. So the zero of these shifts is unsure by about that much, and those from the blank were mostly more negative than the measured ones.", "threshold_shift_of_all_cells_V": {"mean": -1.514, "standard_error": 0.102, "cells": 122, "mean_from_the_stack_with_no_layer": -1.242}, "r2SCAN": {"vacuum_step_hafnia_less_silica_eV": 0.018, "slab_gap_eV": 3.757, "highest_filled_state_shares": {"Si": 0.0, "O": 0.95, "Hf": 0.05, "Rb": 0.0, "Ta": 0.0}, "lowest_empty_state_shares": {"Si": 0.21, "O": 0.69, "Hf": 0.01, "Rb": 0.09, "Ta": 0.01}, "threshold_shift_V": -1.711, "largest_force_left_eV_per_angstrom": 0.09, "dopants": {"Rb": {"effective_coordination_number": 5.78, "oxygen_bond_angstrom": 2.943, "share_of_its_oxygens_on_Si": 0.57, "share_of_its_oxygens_on_Hf": 0.43}, "Ta": {"effective_coordination_number": 4.13, "oxygen_bond_angstrom": 1.888, "share_of_its_oxygens_on_Si": 0.33, "share_of_its_oxygens_on_Hf": 0.56}}, "Si_O_Si_bridges": 45, "oxygens_on_one_Si": 6, "O_O_bonds": 0}, "structure_from_the_learned_potentials": {"cell_angstrom": [10.5, 10.5, 30.0], "elements": "Si O O O O O Si O O O O O Si Si O Si O O O Si O O O Si O Si Si Si O O Si Si O Si Si Si O O O Si Si O Si O O Si O O O O O Si O Si O O O O Si O Si O Si O O O O O O O O O O O O O O O Hf Hf O O O O O Hf Hf Hf Hf O O O O O O O Hf O Hf Hf O Hf O Hf Hf O O O O O Hf O O O O O O Hf O O O Hf O O Hf Hf O Hf O O Hf O Hf Hf O Hf O O O O O O Hf Hf O Rb Rb O O O Rb Ta Ta Rb Rb Rb O O O O", "tags": "1101111100111111100001001000011101100010000010000010101010100010111001111112221212212121112122112122222122211121121221121211111222122122111222111111111111111111", "positions_angstrom": [[0.681, 2.062, 11.609], [1.77, 4.754, 12.841], [5.498, 1.942, 8.013], [5.23, 7.402, 11.916], [7.902, 0.341, 14.974], [3.554, 8.077, 10.107], [2.552, 6.912, 9.6], [10.283, 0.085, 16.503], [8.62, 5.064, 6.913], [3.021, 6.167, 8.219], [1.096, 0.553, 12.007], [7.09, 4.132, 11.102], [4.962, 8.526, 10.805], [5.666, 3.877, 11.894], [4.16, 4.197, 11.358], [0.166, 4.454, 13.081], [7.675, 6.584, 11.946], [2.45, 4.68, 6.01], [6.457, 4.384, 8.242], [3.416, 8.642, 6.474], [3.221, 0.674, 7.653], [8.33, 5.77, 9.487], [1.993, 8.897, 7.27], [6.089, 3.212, 7.19], [10.339, 4.92, 14.572], [8.752, 9.887, 7.535], [2.376, 6.126, 6.704], [6.188, 8.374, 8.025], [5.011, 3.895, 6.187], [3.939, 1.489, 10.118], [2.555, 4.406, 11.455], [4.52, 1.086, 11.591], [9.232, 0.253, 6.236], [8.228, 5.329, 11.064], [0.848, 1.225, 15.97], [0.744, 7.982, 7.796], [3.233, 3.182, 8.006], [9.786, 8.64, 7.708], [1.089, 7.635, 9.347], [7.53, 5.58, 8.029], [8.826, 3.444, 6.814], [0.48, 1.343, 7.853], [0.002, 1.269, 6.293], [3.533, 9.895, 5.444], [2.25, 5.729, 10.609], [3.462, 3.5, 6.406], [7.404, 2.807, 6.343], [4.726, 8.61, 7.407], [8.807, 0.345, 8.854], [3.287, 2.171, 5.499], [6.482, 7.34, 14.268], [3.953, 1.818, 8.554], [7.563, 9.168, 17.195], [2.821, 0.724, 6.046], [1.83, 3.03, 10.963], [9.991, 2.781, 5.886], [5.636, 2.23, 12.045], [9.069, 2.975, 8.356], [6.311, 6.64, 12.893], [6.768, 6.92, 7.607], [9.789, 1.638, 8.913], [0.836, 6.633, 6.866], [2.133, 0.135, 13.259], [7.237, 9.408, 7.361], [5.052, 10.041, 11.426], [10.09, 1.84, 10.45], [10.494, 2.834, 12.858], [3.229, 7.18, 5.793], [1.272, 0.677, 5.532], [9.657, 5.017, 11.844], [5.836, 5.013, 13.08], [6.112, 8.503, 9.636], [1.161, 5.2, 20.58], [9.046, 5.322, 20.762], [8.979, 1.891, 20.988], [10.06, 5.352, 24.507], [2.003, 5.358, 24.546], [7.571, 3.61, 22.738], [2.471, 1.918, 18.868], [0.855, 0.102, 24.127], [8.933, 3.441, 18.958], [10.097, 3.602, 22.55], [2.004, 8.851, 24.546], [8.651, 0.166, 19.023], [4.804, 5.364, 24.488], [10.169, 0.03, 20.478], [3.435, 8.856, 23.012], [10.323, 3.63, 20.379], [2.433, 5.419, 18.897], [3.729, 8.854, 20.96], [4.806, 1.863, 24.49], [3.244, 0.158, 19.045], [10.097, 7.104, 22.55], [4.846, 7.108, 22.53], [3.952, 5.321, 20.773], [5.931, 9.177, 19.824], [8.688, 5.36, 23.034], [5.107, 2.741, 15.621], [8.687, 1.86, 23.034], [0.855, 7.104, 24.129], [7.573, 7.112, 22.739], [6.096, 0.112, 24.122], [4.804, 8.861, 24.486], [5.652, 3.074, 17.337], [0.856, 3.603, 24.129], [2.317, 0.104, 22.728], [4.845, 3.607, 22.534], [2.039, 1.356, 17.018], [6.691, 4.806, 17.149], [8.772, 8.861, 20.919], [6.097, 3.611, 24.121], [6.187, 1.757, 21.032], [6.651, 6.771, 19.511], [7.244, 5.361, 24.551], [3.509, 1.979, 20.852], [2.319, 3.607, 22.732], [10.06, 8.86, 24.506], [7.717, 8.601, 19.193], [3.82, 3.586, 18.612], [2.006, 1.853, 24.546], [7.503, 1.911, 17.285], [6.097, 7.111, 24.119], [9.037, 7.142, 18.814], [6.579, 3.896, 19.545], [4.816, 7.278, 20.275], [7.928, 5.288, 18.675], [3.848, 6.842, 18.629], [3.436, 1.856, 23.014], [7.247, 1.863, 24.556], [7.569, 0.113, 22.74], [4.921, 3.423, 20.489], [7.244, 8.863, 24.552], [3.435, 5.359, 23.014], [4.733, 0.196, 20.354], [2.316, 7.107, 22.727], [8.687, 8.862, 23.033], [1.104, 6.81, 18.684], [0.734, 8.953, 20.209], [0.838, 1.685, 20.041], [4.844, 0.11, 22.533], [10.064, 1.853, 24.503], [10.095, 0.1, 22.547], [10.473, 7.037, 20.287], [7.536, 1.971, 19.521], [1.036, 3.731, 18.416], [7.77, 3.149, 14.555], [5.227, 10.025, 14.775], [9.434, 5.286, 17.13], [3.453, 1.061, 12.791], [2.41, 9.128, 13.488], [8.967, 7.431, 15.409], [8.355, 0.297, 16.693], [0.408, 4.389, 16.592], [9.791, 8.874, 11.321], [2.188, 8.835, 17.408], [4.493, 5.847, 15.606], [10.492, 2.605, 15.948], [1.467, 0.898, 14.533], [2.017, 5.307, 16.665], [5.51, 1.513, 18.756]]}, "structure_after_r2SCAN": {"cell_angstrom": [10.5, 10.5, 30.0], "elements": "Si O O O O O Si O O O O O Si Si O Si O O O Si O O O Si O Si Si Si O O Si Si O Si Si Si O O O Si Si O Si O O Si O O O O O Si O Si O O O O Si O Si O Si O O O O O O O O O O O O O O O Hf Hf O O O O O Hf Hf Hf Hf O O O O O O O Hf O Hf Hf O Hf O Hf Hf O O O O O Hf O O O O O O Hf O O O Hf O O Hf Hf O Hf O O Hf O Hf Hf O Hf O O O O O O Hf Hf O Rb Rb O O O Rb Ta Ta Rb Rb Rb O O O O", "tags": "1101111100111111100001001000011101100010000010000010101010100010111001111112221212212121112122112122222122211121121221121211111222122122111222111111111111111111", "positions_angstrom": [[0.712, 2.006, 11.549], [1.74, 4.714, 12.815], [5.498, 1.942, 8.013], [5.253, 7.31, 11.862], [7.82, 0.041, 14.901], [3.563, 8.057, 10.096], [2.561, 6.902, 9.6], [10.201, -0.227, 16.393], [8.62, 5.064, 6.913], [3.021, 6.167, 8.219], [1.127, 0.483, 11.844], [7.062, 4.072, 11.083], [4.971, 8.481, 10.807], [5.645, 3.82, 11.881], [4.153, 4.172, 11.319], [0.149, 4.329, 13.062], [7.681, 6.463, 12.031], [2.45, 4.68, 6.01], [6.457, 4.384, 8.242], [3.416, 8.642, 6.474], [3.221, 0.674, 7.653], [8.301, 5.748, 9.506], [1.993, 8.897, 7.27], [6.089, 3.212, 7.19], [10.271, 4.746, 14.543], [8.752, 9.887, 7.535], [2.376, 6.126, 6.704], [6.188, 8.374, 8.025], [5.011, 3.895, 6.187], [3.954, 1.442, 10.105], [2.548, 4.38, 11.437], [4.523, 1.023, 11.584], [9.232, 0.253, 6.236], [8.21, 5.255, 11.072], [0.799, 0.874, 15.851], [0.744, 7.982, 7.796], [3.233, 3.182, 8.006], [9.786, 8.64, 7.708], [1.1, 7.618, 9.338], [7.53, 5.58, 8.029], [8.826, 3.444, 6.814], [0.48, 1.343, 7.853], [0.002, 1.269, 6.293], [3.533, 9.895, 5.444], [2.245, 5.722, 10.611], [3.462, 3.5, 6.406], [7.404, 2.807, 6.343], [4.726, 8.61, 7.407], [8.807, 0.345, 8.854], [3.287, 2.171, 5.499], [6.35, 7.234, 14.294], [3.953, 1.818, 8.554], [7.444, 8.818, 17.094], [2.821, 0.724, 6.046], [1.854, 3.0, 10.924], [9.991, 2.781, 5.886], [5.609, 2.181, 12.042], [9.069, 2.975, 8.356], [6.268, 6.55, 12.906], [6.768, 6.92, 7.607], [9.789, 1.638, 8.913], [0.836, 6.633, 6.866], [2.143, -0.036, 13.061], [7.237, 9.408, 7.361], [5.071, 9.99, 11.429], [10.079, 1.903, 10.431], [10.559, 2.711, 12.847], [3.229, 7.18, 5.793], [1.272, 0.677, 5.532], [9.658, 4.903, 11.807], [5.801, 4.925, 13.084], [6.105, 8.485, 9.627], [1.042, 4.773, 20.528], [8.923, 4.92, 20.654], [8.86, 1.477, 20.898], [9.932, 4.938, 24.417], [1.875, 4.944, 24.456], [7.443, 3.196, 22.648], [2.37, 1.503, 18.791], [0.727, -0.311, 24.037], [8.833, 3.032, 18.88], [9.969, 3.188, 22.46], [1.876, 8.438, 24.456], [8.56, -0.225, 18.909], [4.677, 4.95, 24.398], [10.046, -0.381, 20.395], [3.307, 8.443, 22.922], [10.208, 3.208, 20.31], [2.351, 5.013, 18.872], [3.618, 8.448, 20.863], [4.678, 1.45, 24.4], [3.136, -0.254, 18.936], [9.969, 6.69, 22.46], [4.718, 6.695, 22.44], [3.828, 4.913, 20.669], [5.801, 8.774, 19.69], [8.56, 4.946, 22.944], [5.011, 2.32, 15.541], [8.56, 1.446, 22.944], [0.727, 6.691, 24.039], [7.445, 6.698, 22.649], [5.968, -0.302, 24.032], [4.677, 8.447, 24.396], [5.516, 2.699, 17.26], [0.729, 3.19, 24.039], [2.189, -0.31, 22.638], [4.717, 3.193, 22.444], [1.985, 0.988, 16.902], [6.58, 4.417, 17.069], [8.63, 8.474, 20.818], [5.97, 3.197, 24.031], [6.073, 1.351, 20.951], [6.541, 6.384, 19.409], [7.117, 4.948, 24.461], [3.385, 1.574, 20.75], [2.192, 3.193, 22.642], [9.932, 8.446, 24.416], [7.6, 8.217, 19.088], [3.702, 3.189, 18.522], [1.879, 1.439, 24.456], [7.384, 1.535, 17.213], [5.97, 6.698, 24.029], [8.918, 6.758, 18.711], [6.476, 3.499, 19.468], [4.717, 6.881, 20.197], [7.824, 4.888, 18.605], [3.732, 6.464, 18.557], [3.308, 1.443, 22.924], [7.12, 1.449, 24.466], [7.441, -0.301, 22.65], [4.82, 3.002, 20.408], [7.117, 8.449, 24.462], [3.308, 4.945, 22.924], [4.612, -0.227, 20.269], [2.189, 6.693, 22.637], [8.559, 8.449, 22.943], [0.977, 6.362, 18.622], [0.602, 8.538, 20.117], [0.719, 1.264, 19.932], [4.716, -0.304, 22.443], [9.937, 1.44, 24.413], [9.968, -0.314, 22.457], [10.337, 6.623, 20.209], [7.428, 1.574, 19.434], [0.936, 3.331, 18.339], [7.722, 2.89, 14.576], [5.095, 9.899, 14.86], [9.325, 4.857, 17.063], [3.431, 0.985, 12.765], [2.45, 8.943, 13.0], [8.771, 7.011, 15.466], [8.265, -0.057, 16.617], [0.36, 4.034, 16.558], [10.45, 8.173, 11.906], [1.99, 8.431, 17.416], [4.461, 5.682, 15.689], [10.514, 2.296, 15.764], [1.406, 0.439, 14.427], [1.972, 4.932, 16.606], [5.379, 1.146, 18.691]]}, "run_times": ["melt and quench of 2 cells with the learned potential PET-MAD, 64 runs (160 atoms): 2,483 to 6,581 s each on 4 vCPUs (AMD EPYC, Intel Xeon).", "r²SCAN relaxation, 122 runs (160 atoms): 119 to 1,539 s each on 16 vCPUs (AMD EPYC, Intel Xeon).", "HSE06 single point, 3 runs (160 atoms): 380 to 467 s each on 16 vCPUs (AMD EPYC)."]}